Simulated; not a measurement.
{"formula": "Ta2NiS5", "space_group": "Cmcm", "property": "relaxed structure and ground state", "method": {"name": "r²SCAN", "program": "VASP 6.6.1", "in_general": "The crystal is relaxed with density functional theory in VASP, a plane-wave PAW code, using r²SCAN, a meta-GGA functional, with spin. DFT starts from a learned potential's guess (PET-MAD or PET-OMat) where that lies near the starting structure, and from the starting structure too where the guess goes far. A few collinear magnetic orders are tried wherever a moment survives, and the relaxation keeps the starting symmetry unless such an order lowers it. All this is at 0 K, for perfectly ordered crystals, without zero-point energy, spin–orbit coupling, a Hubbard U or long-range dispersion forces. VASP gives the energies, forces and stresses, and our own optimiser moves the atoms and the cell, with the stress corrected for the finite cutoff."}, "values": {"volume_Å3_per_atom": 20.73, "density_g_per_cm3": 5.82, "formation_energy_eV_per_atom": -1.071, "cohesive_energy_eV_per_atom": 5.45, "band_gap_eV": 0.0, "magnetic_order": "none"}, "structure": {"cell": {"a": 3.433, "b": 12.745, "c": 15.165}, "sites": [["Ni", "4c", 0, 0.2007, 0.25], ["Ta", "8f", 0, 0.2774, 0.6094], ["S", "4c", 0, 0.8147, 0.25], ["S", "8f", 0, 0.0923, 0.1362], ["S", "8f", 0, 0.3458, 0.0497]], "relaxed_in": "r²SCAN", "starting_structure": "a calculated one from the Materials Project", "before_relaxation": {"space_group": "Cmcm", "cell": {"a": 3.43, "b": 12.67, "c": 15.162}, "sites": [["Ni", "4c", 0, 0.1992, 0.25], ["Ta", "8f", 0, 0.2782, 0.609], ["S", "4c", 0, 0.8138, 0.25], ["S", "8f", 0, 0.0904, 0.1361], ["S", "8f", 0, 0.3467, 0.0501]]}}, "notes_on_the_results": {"notes": ["Relaxed Ta₂NiS₅: space group Cmcm, 16 atoms in the primitive cell, 20.73 Å³ per atom, 5.82 g/cm³", "Neighbours: Ni has 4 S (2 at 2.21 and 2 at 2.25 Å) and 4 Ta at 2.75 Å [NiS₄ tetrahedron, angles 99 to 114°]. Ta has 6 S at 2.42 to 2.57 Å and 2 Ni at 2.75 Å [TaS₆ octahedron, angles 83 to 101°]. S1 has 2 Ni at 2.25 Å and 2 Ta at 2.43 Å. S2 has 1 Ni at 2.21 Å and 2 Ta at 2.42 Å. S3 has 3 Ta (2 at 2.50 and 1 at 2.57 Å). The shortest Ni–Ni distance is 3.43 Å and Ta–Ta 3.43 Å.", "The strongest bonds, judged by their lengths, form layers, and the shortest contact between those is S–S at 3.81 Å.", "Formation energy: −1.071 eV per atom, from ferromagnetic fcc Ni (space group Fm-3m), bcc Ta (space group Im-3m) and orthorhombic S₈ (space group Fddd).", "Magnetism: no moments. No lower state came from starting with parallel or opposed spins.", "Band gap (r²SCAN): none, or under 0.05 eV, as the valence and conduction bands touch or nearly do. They are at most 0.04 eV apart, and the search goes no further. The density of states at the Fermi level, averaged over about 0.1 eV, is 0.07 per eV per atom."]}, "run_times": {"this_calculation": ["VASP, r²SCAN single point, 3 runs (16 atoms, light settings): from 8.5 min (24 k-points, spin-polarised) to 25 min (96 k-points) on 4 vCPUs, summing to 51 min.", "VASP, r²SCAN single point, 7 runs (spin-polarised, light settings): from 5.5 min (16 atoms, 80 k-points) to 50 min (32 atoms, 48 k-points) on 16 vCPUs, summing to 3.5 h.", "The learned potential PET-OMat, finite-difference Hessian to precondition DFT's relaxation, 2 runs (16 atoms): 10 to 14 s each on 4 vCPUs (AMD EPYC).", "VASP, r²SCAN relaxation, 2 runs (16 atoms): 23 min (160 k-points, 3 steps) and 30 min (54 k-points, 9 steps) on 16 vCPUs (Intel Xeon).", "VASP, r²SCAN single point with band energies (16 atoms, 160 k-points, bands at 369 k-points): 61 min on 16 vCPUs (AMD EPYC).", "Together these used 90 vCPU-hours."]}}